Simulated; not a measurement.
{"formula": "Rb2PdH4", "space_group": "P4_2/mnm", "property": "band gap under pressure", "method": {"name": "r²SCAN, from cells of slightly less and more volume with the shape and atoms relaxed, at 0 K", "program": "dft", "known_error": "In our tests of r²SCAN on nine mostly stiff crystals without moments, the gap's dE/d ln V was on average 1.0 eV from the measured one and its dE/dP 7 meV per GPa, though a soft crystal's error per GPa can be many times that."}, "notes": ["The remaining notes are on the crystal's structure and ground state.", "The gap in r²SCAN is typically 20 to 30% too narrow, by our tests."], "caution": "Some of these results are doubtful; see the notes after them.", "structure": {"cell": {"a": 5.867, "c": 8.57}, "sites": [["Rb", "4d", 0, 0.5, 0.25], ["Pd", "2a", 0, 0, 0], ["H", "4e", 0, 0, 0.1921], ["H", "4f", 0.1987, 0.1987, 0]], "relaxed_in": "r²SCAN", "starting_structure": "a measured one, of the deuterated compound, from the Crystallography Open Database"}, "values": {"gap_slope_with_pressure_meV_per_GPa": 13.3, "gap_slope_with_log_volume_eV": -0.19, "least_direct_gap_slope_with_log_volume_eV": -0.07, "hydrostatic_bulk_modulus_GPa": 14.4}, "ground_state": {"method": "r²SCAN", "program": "dft", "energy_above_hull_meV_per_atom": 0, "band_gap_eV": 3.31, "magnetic_order": "none"}, "notes_on_the_results": {"notes": ["With 2% less and more volume (steps of 0.02 in ln V), and the shape and atoms relaxed, the pressure changes by +0.30 and −0.28 GPa, which is a bulk modulus of 14.4 GPa. Each 1% of volume changes a by 0.30% and c by 0.40%.", "The r²SCAN gap changes by +3 meV when squeezed and by −4 meV when stretched, so dE/d ln V is −0.19 eV and dE/dP is 13.3 meV per GPa.", "The least direct gap changes by +1 meV when squeezed and by −2 meV when stretched, so its dE/d ln V is −0.07 eV and its dE/dP is 5.1 meV per GPa.", "A slope of under 1 eV in the volume is within the method's error, so even its sign is unsure."]}, "run_times": {"this_property": ["r²SCAN relaxation in a fixed cell, 5 runs (14 atoms, 150 k-points): from 6 s (1 step) to 11 s (3 steps) on 16 vCPUs (AMD EPYC), summing to 42 s.", "r²SCAN single point with band energies, 3 runs (14 atoms, 36 k-points, bands at 15 k-points): 10 s each on 4 vCPUs (AMD EPYC), summing to 30 s.", "Together these used 13 vCPU-minutes."]}}